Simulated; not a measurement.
{"formula": "NiCu4Zn15", "space_group": "P4/mmm", "property": "Bader charges", "method": {"name": "r²SCAN, with Bader's analysis of the density", "program": "our DFT code", "known_error": "In our tests on over 100 crystals, our DFT code's and VASP's mean charges of an element differed by 0.01 e in the median, and by about 0.3 e at most, in perchlorates, where our DFT code's match a calculation with all the electrons."}, "notes": ["Sites are numbered by element in the order of the structure's list, and are given only where an element's atoms differ by 0.05 e or more.", "A Bader charge is not an oxidation state: in a salt it's usually smaller, and in an alloy it also counts how the atoms share the space.", "Our own script averages the atoms' charges, and gives any maximum of the density on a bond between two like atoms of a non-metal or metalloid to those atoms.", "Electrons between the atoms, as in an electride, count as an atom's unless the density has a maximum there."], "structure": {"cell": {"a": 3.735, "c": 18.625}, "sites": [["Ni", "1a", 0, 0, 0], ["Cu", "2g", 0, 0, 0.1984], ["Cu", "2g", 0, 0, 0.3995], ["Zn", "1c", 0.5, 0.5, 0], ["Zn", "2e", 0, 0.5, 0.5], ["Zn", "2h", 0.5, 0.5, 0.1982], ["Zn", "2h", 0.5, 0.5, 0.3994], ["Zn", "4i", 0, 0.5, 0.0973], ["Zn", "4i", 0, 0.5, 0.2987]], "relaxed_in": "r²SCAN", "starting_structure": "a calculated one from the Alexandria database"}, "values": {"mean_charges_e": {"Ni": -0.29, "Cu": -0.19, "Zn": 0.07}, "charges_of_unlike_sites_e": {"Zn1": 0.12, "Zn2": 0.06, "Zn3": 0.04, "Zn4": 0.06, "Zn5": 0.08, "Zn6": 0.06}, "mean_basin_volumes_Å3": {"Ni": 13.1, "Cu": 13.2, "Zn": 12.9}}, "ground_state": {"method": "r²SCAN", "program": "our DFT code", "energy_above_hull_meV_per_atom": 49, "magnetic_order": "none"}, "run_times": {"this_property": ["Our DFT code, r²SCAN single point with Bader charges (20 atoms, 900 k-points): 18 s on 16 vCPUs (AMD EPYC)."]}}